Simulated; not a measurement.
{"formula": "LaY3Co8P8", "space_group": "P4/mmm", "property": "magnetic moments under pressure", "method": {"name": "r²SCAN, from cells of slightly less and more volume with the shape and atoms relaxed, at 0 K", "program": "dft", "known_error": "In our tests of r²SCAN on three strongly magnetic metals, the net moment's fall with pressure was within 12% of the measured one in two of them, but three times too small in YFe₂, and in 29 crystals whose d ln m/d ln V was 1 or more, another meta-GGA found no magnetic order in half, and typically differed by a factor of two in the rest."}, "notes": ["The remaining notes are on the crystal's structure and ground state.", "r²SCAN can give a metal moments that are too large, or that the real one lacks, and can choose the wrong order."], "caution": "The crystal's structure or ground state is in some doubt; see the notes after the results.", "structure": {"cell": {"a": 3.837, "c": 19.416}, "sites": [["La", "1a", 0, 0, 0], ["Y", "1b", 0, 0, 0.5], ["Y", "2h", 0.5, 0.5, 0.2594], ["Co", "4i", 0, 0.5, 0.1398], ["Co", "4i", 0, 0.5, 0.3798], ["P", "2g", 0, 0, 0.1963], ["P", "2g", 0, 0, 0.3215], ["P", "2h", 0.5, 0.5, 0.0824], ["P", "2h", 0.5, 0.5, 0.4376]], "relaxed_in": "r²SCAN", "starting_structure": "a guess, made by putting other elements into another crystal's structure, and relaxing or resizing it with learned potentials"}, "values": {"log_moment_slope_with_log_volume": 0.81, "hydrostatic_bulk_modulus_GPa": 140}, "ground_state": {"method": "r²SCAN", "program": "dft", "energy_above_hull_meV_per_atom": 0, "magnetic_order": "antiferromagnetic", "kind_of_order_is_decided_in_this_method": false}, "notes_on_the_results": {"notes": ["With 2% less and more volume (steps of 0.02 in ln V), and the shape and atoms relaxed, in the same magnetic order, the pressure changes by +2.94 and −2.65 GPa, which is a bulk modulus of 140 GPa. Each 1% of volume changes a by 0.26% and c by 0.49%.", "The integral of the spin density's size, which is 0.40 μB per atom, changes by −1.67% when squeezed and by +1.56% when stretched, so d ln m/d ln V is 0.81.", "The remaining notes are on the crystal's structure and ground state.", "The magnetic order is undecided, since the lowest states are too close to rank with confidence."]}, "run_times": {"this_property": ["r²SCAN relaxation in a fixed cell, 5 runs (40 atoms, 162 k-points, spin-polarised): from 40 s (1 step) to 3.3 min (3 steps) on 16 vCPUs, summing to 9.8 min."]}}